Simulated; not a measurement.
{"formula": "YV2Ge2", "space_group": "I4/mmm", "property": "relaxed structure and formation energy", "method": {"name": "r²SCAN", "program": "dft", "known_error": "On magnetic metals in our tests, it missed measured formation enthalpies by 0.08 eV per atom and volumes by 2% on average. Its competing phases and elements may have used any of our builds. Put on one zero, their energies agreed within 0.13 meV per atom in nine of ten, but about one magnetic run in fifty ended in another state."}, "notes": ["A learned potential took the relaxation's first steps, and DFT finished it. No distortion of lower symmetry was looked for, except any that an order of spins or orbitals brings, so the crystal may be unstable against one.", "The hull is built from a list of measured and predicted phases of these elements, in the same method. Most of those were relaxed by a learned potential and then loosely by DFT, which in a few left the potential's cell as it was.", "In our tests the cohesive energies of 22 transition metals missed by 0.4 eV per atom on average, and a compound carries its elements' errors in proportion.", "The states at the Fermi level are averaged over about 0.1 eV.", "The formation energy is relative to hcp Y (ferromagnetic in r²SCAN, unlike the real metal; the moments lower that metal by about 40 meV per Y atom), bcc V and diamond Ge.", "Our list of phases has no other structure of this formula, so none was compared."], "caution": "Some of these results are doubtful; see the notes after them.", "structure": {"cell": {"a": 3.91, "c": 11.496}, "sites": [["Y", "2a", 0, 0, 0], ["V", "4d", 0, 0.5, 0.25], ["Ge", "4e", 0, 0, 0.3907]], "relaxed_in": "r²SCAN", "before_relaxation": {"source": "a calculated one from the Alexandria database", "space_group": "I4/mmm", "cell": {"a": 3.882, "c": 11.614}, "sites": [["Y", "2a", 0, 0, 0], ["V", "4d", 0, 0.5, 0.25], ["Ge", "4e", 0, 0, 0.39]]}}, "values": {"formation_energy_eV_per_atom": -0.621, "energy_above_hull_meV_per_atom": 15, "cohesive_energy_eV_per_atom": 4.87, "band_gap_eV": 0.0, "states_at_fermi_level_per_eV_per_atom": 0.42, "unenhanced_sommerfeld_coefficient_mJ_per_K2_per_mol_of_atoms": 0.98, "density_g_per_cm3": 6.35, "volume_Å3_per_atom": 17.58, "magnetic_order": "antiferromagnetic", "kind_of_order_is_decided_in_this_method": true, "net_moment_μB_per_formula_unit": 0.0, "dimensions_of_bonding": 3, "is_polar": false, "nearest_neighbours_Å": {"Ge–Ge": 2.51, "V–Ge": 2.54, "Y–Ge": 3.04}, "neighbours": {"Y": "8 Ge at 3.04 Å and 8 V at 3.48 Å", "V": "4 Ge at 2.54 Å, 4 V at 2.76 Å and 4 Y at 3.48 Å", "Ge": "1 Ge at 2.51 Å, 4 V at 2.54 Å and 4 Y at 3.04 Å"}, "shortest_distances_of_other_pairs_Å": {"Y–Y": 3.91}, "lowest_mixture_of_other_formulas": [{"formula": "V5Ge3", "space_group": "I4/mcm", "share_of_atoms": 0.4, "formation_energy_eV_per_atom": -0.422, "structure_is_from": "the Materials Project"}, {"formula": "YGe", "space_group": "Cmcm", "share_of_atoms": 0.4, "formation_energy_eV_per_atom": -0.977, "structure_is_from": "the Materials Project"}, {"formula": "V3Ge", "space_group": "Pm-3n", "share_of_atoms": 0.2, "formation_energy_eV_per_atom": -0.384, "structure_is_from": "the Materials Project"}], "energy_above_that_mixture_meV_per_atom": 15}, "notes_on_the_results": {"notes": ["The relaxed crystal is itself among the listed phases, one built by analogy with a form of YMn₂Ge₂.", "Only some starts reach its moments, and DFT often gives such a metal moments that the real one lacks, so this one's may not be real."]}, "run_times": {"relaxation_and_ground_state": ["The learned potential PET-OMat, first guess at the structure, which DFT may not use (5 atoms): 9 s on 4 vCPUs (AMD EPYC).", "r²SCAN single point, 16 runs: from 5 s (5 atoms, 400 k-points, light settings) to 35 s (20 atoms, 98 k-points, spin-polarised, light settings) on 4 vCPUs (AMD EPYC), summing to 3.5 min.", "r²SCAN single point, 2 runs (10 atoms, 288 k-points, spin-polarised, light settings): 13 to 17 s each on 16 vCPUs (AMD EPYC).", "r²SCAN relaxation, 2 runs (5 atoms, 512 k-points): 10 s (6 steps) and 11 s (5 steps) on 4 vCPUs (AMD EPYC).", "r²SCAN relaxation (5 atoms, 512 k-points, spin-polarised, 6 steps): 17 s on 16 vCPUs (AMD EPYC).", "r²SCAN single point with band energies (5 atoms, 972 k-points, bands at 210 k-points, spin-polarised): 16 s on 16 vCPUs (AMD EPYC).", "Together these used 33 vCPU-minutes."]}}